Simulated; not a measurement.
{"title": "H* + H* → H₂(g), at neighbouring atoms of two dimers in one row (Si–H and Si–H) on H-covered Si(001)-2×1, with one C atom just under the site", "sort": "recombinative desorption", "process": "epitaxy on Si from the vapour, or its doping, pretreatment or contamination", "equation": "H* + H* → H₂(g)", "surface": "H-covered Si(001)-2×1, with one C atom just under the site: rows of dimers, eight to a cell. Each dangling bond bears H. The site is neighbouring atoms of two dimers in one row (Si and Si), which each bear H. In the equation, * marks a group on the surface.", "series": [{"series": "recombinative desorption, as a guest atom changes (reaction: H* + H* → H₂(g); crystal: Si; face: (001)-2×1; cover of the other sites: H; at neighbouring atoms of two dimers in one row (Si–H and Si–H))", "what_changes": "a guest atom", "here": "with one C atom just under the site"}, {"series": "recombinative desorption, as the site changes (reaction: H* + H* → H₂(g); crystal: Si; face: (001)-2×1; cover of the other sites: H; a guest atom: with one C atom just under the site)", "what_changes": "the site", "here": "at neighbouring atoms of two dimers in one row (Si–H and Si–H)"}, {"series": "recombinative desorption, as the cover of the other sites changes (reaction: H* + H* → H₂(g); crystal: Si; face: (001)-2×1; a guest atom: with one C atom just under the site; at neighbouring atoms of two dimers in one row (Si–H and Si–H))", "what_changes": "the cover of the other sites", "here": "H"}, {"series": "recombinative desorption, as the reaction changes (crystal: Si; face: (001)-2×1; cover of the other sites: H; site: neighbouring atoms of two dimers in one row; a guest atom: with one C atom just under the site)", "what_changes": "the reaction", "here": "H* + H* → H₂(g), at neighbouring atoms of two dimers in one row (Si–H and Si–H)"}], "method": {"slab": "The slab has 7 atomic layers, and was built at the bulk's r²SCAN+rVV10 lattice constants. Its lowest two layers are held, as is the underside's ending of H. The top's reconstruction and cover were chosen, and weren't tested against others. For this record DFT relaxed all but the 64 held atoms of the slab's 160 (Si₁₁₁CH₄₈), in a periodic cell of 15.37 by 15.37 Å at 90° (2.36 nm²) that is 25 Å high.", "dft": "Plane-wave PAW DFT in our DFT code, with a cutoff of 510 eV (around which the plane waves fade out), the single k-point (0.25, 0.25), Gaussian smearing of 0.02 eV and a dipole correction. Each gas is one molecule in a box, at the same cutoff. Structures were converged on r²SCAN+rVV10's own forces, to 0.03 eV/Å unless a doubt says otherwise, by our optimiser, in which a learned potential only chooses the next point. Each energy is then a single point with a search for lower electronic states, magnetic ones included. The values in HSE06-D3(BJ), rev-vdW-DF2, RPBE and ωB97M-V are such single points on r²SCAN+rVV10's structures, and not those methods' own minima or saddles. RPBE has no dispersion term, so can put a state that dispersion binds, as it does a large adsorbed molecule, far too high. The values on a finer k-mesh are single points on the same structures. VASP 6.6.1 repeated r²SCAN+rVV10's single points, with its own PAW datasets and a cutoff of 600 eV.", "search": "Paths were searched with the potential PET-MAD (PET-MAD-S 1.6, learned from r²SCAN without spin), with D3(BJ) added. From 1 choice of reacting atoms it relaxed 95 poses with the bonds half made, tried to climb from 1 of them to saddles, and drove the bonds from 10 other starts, and found 11 paths, repeats included. One of the lowest paths was then tried in DFT. Each saddle has a negative curvature in DFT, and was followed down on both sides. A lower path, or another reaction altogether, may exist.", "clusters": "A value “on a cluster” is the slab's in ωB97M-V, plus the named method's less ωB97M-V's on CH16Si8, which is cut from each structure around the reacting atoms, with H on its 12 cut bonds. A gas is its own cluster. Those runs are our DFT code's, all-electron and scalar-relativistic, with the functionals in x2c-TZVPPall with added diffuse functions, and with no counterpoise correction. CCSD(T) is on restricted Hartree–Fock orbitals, with a frozen core and frozen natural orbitals, in x2c-TZVPPall, and MP2 adds the step to x2c-QZVPPall with diffuse functions, without extrapolating. Whatever the cluster leaves out, such as most of a molecule's binding by dispersion, stays the hybrid's. As a test of the cut, the change from r²SCAN+rVV10 to ωB97M-V in the barrier differs by 0.08 eV between cluster and slab, or 3% of that value.", "zero_point_terms": "They are harmonic, from the vibrations of 11 atoms at and around the reacting bonds, with all the others held. Each is for r²SCAN+rVV10's own states, and needn't suit a method whose value is between others."}, "known_errors": ["This sort of step missed our check against measurements. Against 6 measured barriers to the desorption of H₂ from Si, Ge and diamond, and of HCl and HBr from Ge, with zero-point terms added and the lowest of our mechanisms for each, r²SCAN+rVV10 was off by 0.33 eV on average (15% of their mean size), and too high in 4. On the same structures the error was 0.34 eV (15%) in HSE06-D3(BJ), 0.43 eV (19%) in rev-vdW-DF2, 0.49 eV (21%) in RPBE. Of 8 differences over 0.3 eV between those cases, r²SCAN+rVV10 had the right sign in 8, and was off by 0.63 eV (39%) on average. Most of the references rest on desorption peaks with an assumed prefactor, and are uncertain by about 15%. The largest misses, on diamond, are each for one mechanism. ", "In 94 random steps of this kind, a second search with two to four times the tries found a path more than 0.1 eV lower, or one with no barrier, in 6, where barriers averaged 1.0 eV. Six slower ones hadn't ended, and neither search can find a mechanism that wasn't among its routes.", "On our structures, mostly of non-metals, VASP's single points repeated 133 of r²SCAN+rVV10's barriers to 0.008 eV on average (1% of their mean size), and 159 reaction energies to 0.012 eV (1%). A finer k-mesh moved such values by under 0.01 eV on average (under 1%), and by 0.17 eV at most.", "Energies are electronic ones, extrapolated to no smearing, with no zero-point, thermal or entropy terms and no spin–orbit coupling. They hold for this slab and coverage, and the slab's size wasn't varied for this case."], "reacting_bonds": {"site_and_mechanism": "the two groups join and leave", "bonds_to_form": ["H159–H160"], "bonds_to_break": ["Si11–H159", "Si15–H160"]}, "outcome": "One saddle was found on the path.", "values": [{"quantity": "barrier", "definition": "The energy of the saddle less that of the surface before the step.", "eV": {"r²SCAN+rVV10": 2.71, "CCSD(T) on a cluster": 3.1, "HSE06-D3(BJ)": 2.73, "rev-vdW-DF2": 2.47, "RPBE": 2.51, "ωB97M-V": 3.29, "r²SCAN+rVV10 on a finer k-mesh": 2.71, "r²SCAN+rVV10 in VASP": 2.72}, "agreement": "The slab's 4 methods with dispersion span 0.82 eV, or 30% of r²SCAN+rVV10's value.", "zero_point_term_to_add_eV": {"r²SCAN+rVV10": -0.15}}, {"quantity": "reverse barrier", "definition": "The energy of the saddle less that of the path's end.", "eV": {"r²SCAN+rVV10": 0.39, "CCSD(T) on a cluster": null, "HSE06-D3(BJ)": 0.4, "rev-vdW-DF2": 0.27, "RPBE": 0.37, "ωB97M-V": 0.57, "r²SCAN+rVV10 on a finer k-mesh": 0.4, "r²SCAN+rVV10 in VASP": 0.4}, "agreement": "The slab's 4 methods with dispersion span 0.30 eV, or 77% of r²SCAN+rVV10's value.", "zero_point_term_to_add_eV": {"r²SCAN+rVV10": -0.02}}, {"quantity": "reaction energy", "definition": "The energy of the products apart less that of the surface before the step. It's negative where the step releases energy. The surface after is the lowest of 3 relaxed forms.", "eV": {"r²SCAN+rVV10": 2.37, "CCSD(T) on a cluster": null, "HSE06-D3(BJ)": 2.42, "rev-vdW-DF2": 2.28, "RPBE": 2.12, "ωB97M-V": 2.79, "r²SCAN+rVV10 on a finer k-mesh": 2.37, "r²SCAN+rVV10 in VASP": 2.38}, "agreement": "The slab's 4 methods with dispersion agree on the sign, and span 0.51 eV, or 22% of r²SCAN+rVV10's value. RPBE, without dispersion, has the same sign as r²SCAN+rVV10.", "zero_point_term_to_add_eV": {"r²SCAN+rVV10": -0.17}}, {"quantity": "reaction energy before anything leaves", "definition": "The energy of the path's end less that of the surface before the step.", "eV": {"r²SCAN+rVV10": 2.31, "CCSD(T) on a cluster": null, "HSE06-D3(BJ)": 2.33, "rev-vdW-DF2": 2.2, "RPBE": 2.14, "ωB97M-V": 2.72, "r²SCAN+rVV10 on a finer k-mesh": 2.31, "r²SCAN+rVV10 in VASP": 2.33}, "agreement": "The slab's 4 methods with dispersion agree on the sign, and span 0.52 eV, or 23% of r²SCAN+rVV10's value. RPBE, without dispersion, has the same sign as r²SCAN+rVV10.", "zero_point_term_to_add_eV": {"r²SCAN+rVV10": -0.13}}, {"quantity": "desorption energy of what leaves", "definition": "The energy of the products apart less that of the path's end. It includes the surface's relaxation afterwards, and no barrier to it was searched for.", "eV": {"r²SCAN+rVV10": 0.05, "CCSD(T) on a cluster": null, "HSE06-D3(BJ)": 0.08, "rev-vdW-DF2": 0.08, "RPBE": -0.01, "ωB97M-V": 0.07, "r²SCAN+rVV10 on a finer k-mesh": 0.05, "r²SCAN+rVV10 in VASP": 0.06}, "agreement": "The slab's 4 methods with dispersion agree on the sign, and span 0.03 eV.", "zero_point_term_to_add_eV": {"r²SCAN+rVV10": -0.03}}], "rate_constants": {"about": "log₁₀ of rates in s⁻¹ over one saddle at one site, by harmonic transition-state theory. Each takes its method's energies, and r²SCAN+rVV10's quantum vibrations of the atoms that the zero-point terms cover, with those under 50 cm⁻¹ raised to that. The spread is that of the methods with dispersion. It isn't the whole error, since tunnelling, other paths, anharmonic motion and the other atoms' entropy are left out. None is given where a barrier is too low for the theory, or from a molecule that the method binds by under 3kT. They haven't been checked against measurements, and aren't rates of growth or etching.", "tables": [{"of": "From the surface before the step over the saddle.", "rates": [{"celsius": 400, "log10_per_second": {"r²SCAN+rVV10": -6.0, "CCSD(T) on a cluster": -9.0, "HSE06-D3(BJ)": -6.2, "rev-vdW-DF2": -4.2, "RPBE": -4.5, "ωB97M-V": -10.4}, "spread_in_decades": 6.2}, {"celsius": 600, "log10_per_second": {"r²SCAN+rVV10": -1.5, "CCSD(T) on a cluster": -3.8, "HSE06-D3(BJ)": -1.6, "rev-vdW-DF2": -0.2, "RPBE": -0.4, "ωB97M-V": -4.9}, "spread_in_decades": 4.7}, {"celsius": 800, "log10_per_second": {"r²SCAN+rVV10": 1.3, "CCSD(T) on a cluster": -0.5, "HSE06-D3(BJ)": 1.2, "rev-vdW-DF2": 2.4, "RPBE": 2.3, "ωB97M-V": -1.4}, "spread_in_decades": 3.8}, {"celsius": 1000, "log10_per_second": {"r²SCAN+rVV10": 3.3, "CCSD(T) on a cluster": 1.7, "HSE06-D3(BJ)": 3.2, "rev-vdW-DF2": 4.2, "RPBE": 4.1, "ωB97M-V": 1.0}, "spread_in_decades": 3.2}]}]}, "notes": ["CCSD(T) on a cluster gave no energy for the path's end and the surface after the step. A closed shell or a doublet on the cluster can't stand for the slab's spin.", "HSE06-D3(BJ)'s values are less sure, since the program warned of the saddle, the path's end and the surface after the step (dispersion reference change)."], "states": {"about": "All of these are r²SCAN+rVV10's, unless a key names another method. An atom's number is its place in the cell, and a bonded neighbour is any atom within about 1.3 times the sum of the covalent radii, which at a saddle can be a mere contact. Energies count from the surface before the step, with any arriving gas far away. An imaginary wavenumber is from DFT's curvature along a direction that the optimiser's model gave, so its size is a lower limit. Stiff vibrations are the harmonic ones above 1300 cm⁻¹, of the atoms around the reacting bonds alone. Bader's charges are left out where their basins were doubtful, and on a slab with covalent bonds between like atoms, where their signs can mislead. Löwdin's are on another scale, and are too positive by the electrons that their orbitals miss, as their mean shows. Atoms' moments are Hirshfeld's. A slab's gap and edges are those of the whole thin slab at its k-points, surface states and underside included, so they aren't the material's own. Those points omit Γ, so they can overstate even the slab's gap, and serve only to compare states. Where a molecule has no bound empty level, its LUMO is a state of its box. The dipole is the whole cell's, and is positive where its positive end is on top.", "in_order": [{"state": "the surface before the step", "is": "a minimum", "energy_eV": 0.0, "lengths_Å": {"H159–H160": 4.36, "Si11–H159": 1.49, "Si15–H160": 1.49}, "stiff_vibrations_per_cm": [2153, 2154, 2159, 2161], "bonded_neighbours_Å": {"Si11": "H159 1.49, C23 1.97, Si27 2.40, Si12 2.43", "Si15": "H160 1.49, Si31 2.40, Si27 2.40, Si16 2.41", "H159": "Si11 1.49", "H160": "Si15 1.49"}, "loewdin_charges_e": {"Si11": 0.41, "Si15": 0.15, "H159": -0.06, "H160": -0.04, "mean of all atoms": 0.04}, "gap_eV": {"r²SCAN+rVV10": 1.84, "HSE06-D3(BJ)": 2.3}, "band_edges_from_the_vacuum_eV": {"r²SCAN+rVV10": {"highest_filled": -5.36, "lowest_empty": -3.52}, "HSE06-D3(BJ)": {"highest_filled": -5.61, "lowest_empty": -3.31}}, "dipole_e_Å": 0.21}, {"state": "the path's start", "is": "a minimum", "energy_eV": 0.0, "lengths_Å": {"H159–H160": 4.36, "Si11–H159": 1.49, "Si15–H160": 1.49}}, {"state": "the saddle", "is": "a saddle", "energy_eV": 2.71, "lengths_Å": {"H159–H160": 0.99, "Si11–H159": 1.92, "Si15–H160": 1.96}, "angles_deg": {"Si11–H159–H160": 132, "Si15–H160–H159": 137}, "imaginary_wavenumber_per_cm": 791, "stiff_vibrations_per_cm": [2157, 2162], "bonded_neighbours_Å": {"Si11": "C23 2.02, Si27 2.35, Si12 2.42", "Si15": "Si27 2.33, Si16 2.41, Si31 2.48", "H159": "H160 0.99", "H160": "H159 0.99"}, "loewdin_charges_e": {"Si11": 0.3, "Si15": 0.01, "H159": -0.02, "H160": 0.0, "mean of all atoms": 0.04}, "gap_eV": {"r²SCAN+rVV10": 1.55, "HSE06-D3(BJ)": 1.96}, "dipole_e_Å": 0.17}, {"state": "the path's end", "is": "a minimum", "energy_eV": 2.31, "lengths_Å": {"H159–H160": 0.75, "Si11–H159": 3.16, "Si15–H160": 3.26}, "stiff_vibrations_per_cm": [2157, 2161, 4357], "bonded_neighbours_Å": {"Si11": "C23 1.97, Si27 2.39, Si12 2.42", "Si15": "Si27 2.38, Si31 2.38, Si16 2.40", "H159": "H160 0.75", "H160": "H159 0.75"}, "loewdin_charges_e": {"Si11": 0.27, "Si15": 0.01, "H159": 0.03, "H160": 0.03, "mean of all atoms": 0.04}, "moments_muB": {"cell": 0.0, "Si15": -0.55, "Si11": 0.53}, "gap_eV": {"r²SCAN+rVV10": 1.25, "HSE06-D3(BJ)": 1.56}, "dipole_e_Å": 0.18}, {"state": "the surface after the step", "is": "a minimum", "stiff_vibrations_per_cm": [2156, 2160], "bonded_neighbours_Å": {"Si11": "C23 1.97, Si27 2.39, Si12 2.42", "Si15": "Si27 2.38, Si31 2.38, Si16 2.40"}, "loewdin_charges_e": {"Si11": 0.27, "Si15": 0.01, "mean of all atoms": 0.04}, "moments_muB": {"cell": 0.0, "Si15": 0.58, "Si11": -0.56}, "gap_eV": {"r²SCAN+rVV10": 1.23, "HSE06-D3(BJ)": 1.54}, "band_edges_from_the_vacuum_eV": {"r²SCAN+rVV10": {"highest_filled": -5.13, "lowest_empty": -3.9}, "HSE06-D3(BJ)": {"highest_filled": -5.29, "lowest_empty": -3.75}}, "dipole_e_Å": 0.18}, {"state": "the leaving gas", "is": "a molecule of H₂", "lengths_Å": {"H159–H160": 0.74}, "stiff_vibrations_per_cm": [4431], "bonded_neighbours_Å": {"H159": "H160 0.74", "H160": "H159 0.74"}, "loewdin_charges_e": {"H159": 0.04, "H160": 0.04, "mean of all atoms": 0.04}, "homo_lumo_gap_eV": {"r²SCAN+rVV10": 10.91, "HSE06-D3(BJ)": 11.49}}]}, "structures": {"about": "Positions in Å of the reacting groups and the atoms that hold them, with the vacuum along +z. The slab is periodic in its plane, so two bonded atoms may be printed a cell apart. The minima and saddles are r²SCAN+rVV10's.", "the path's start": "Si11 8.26 7.34 14.61; Si12 10.66 7.61 14.90; Si15 8.36 11.46 14.97; Si16 10.77 11.51 14.99; C23 7.90 5.77 13.49; Si27 7.75 9.51 13.71; Si31 7.77 13.45 13.78; H159 7.60 7.13 15.94; H160 7.83 11.46 16.37", "the saddle": "Si11 8.30 7.54 14.53; Si12 10.69 7.65 14.88; Si15 8.36 11.22 14.96; Si16 10.76 11.45 14.97; C23 7.87 5.82 13.57; Si27 7.78 9.55 13.44; Si31 7.74 13.37 13.89; H159 7.93 8.70 16.02; H160 8.00 9.68 16.12", "the path's end": "Si11 8.28 7.34 14.57; Si12 10.67 7.61 14.90; Si15 8.38 11.46 14.91; Si16 10.78 11.51 14.98; C23 7.89 5.75 13.48; Si27 7.72 9.51 13.72; Si31 7.76 13.46 13.77; H159 8.21 8.71 17.42; H160 8.26 9.45 17.48"}, "run_times": ["relaxations with the learned potential PET-MAD and D3(BJ) (160 atoms): 35 s on 8 vCPUs (AMD EPYC).", "search for the step's paths with the learned potential PET-MAD and D3(BJ) (160 atoms): 784 s on 16 vCPUs (AMD EPYC).", "r²SCAN+rVV10 relaxation in our DFT code, with the learned potential PET-MAD choosing the steps, 6 runs (158 to 160 atoms): 52 to 260 s each on 16 vCPUs (AMD EPYC).", "r²SCAN+rVV10 single point in our DFT code, with a search for lower electronic states, 10 runs (158 to 160 atoms): 83 to 319 s each on 16 vCPUs (AMD EPYC, Intel Xeon).", "r²SCAN+rVV10 search for saddles and their ends in our DFT code, with the learned potential PET-MAD choosing the steps (160 atoms): 1,057 s on 16 vCPUs (AMD EPYC).", "r²SCAN+rVV10 relaxation of a molecule in our DFT code, with the learned potential PET-MAD choosing the steps (2 atoms): 24 s on 8 vCPUs (AMD EPYC).", "r²SCAN+rVV10 single point of a molecule in our DFT code, with a search for lower electronic states, 2 runs (2 atoms): 13 to 14 s each on 8 vCPUs (AMD EPYC).", "rev-vdW-DF2 single point of a molecule in our DFT code, with a search for lower electronic states (2 atoms): 9 s on 8 vCPUs (AMD EPYC).", "RPBE single point of a molecule in our DFT code, with a search for lower electronic states (2 atoms): 5 s on 8 vCPUs (AMD EPYC).", "HSE06-D3(BJ) single point of a molecule in our DFT code, with a search for lower electronic states (2 atoms): 8 s on 8 vCPUs (AMD EPYC).", "ωB97M-V single point of a molecule in our DFT code, with a search for lower electronic states (2 atoms): 23 s on 8 vCPUs (AMD EPYC).", "rev-vdW-DF2 single point in our DFT code, with a search for lower electronic states (160 atoms): 71 s on 16 vCPUs (AMD EPYC).", "RPBE single point in our DFT code, with a search for lower electronic states (160 atoms): 47 s on 16 vCPUs (AMD EPYC).", "HSE06-D3(BJ) single point in our DFT code, with a search for lower electronic states (160 atoms): 23 s on one H200.", "ωB97M-V single point in our DFT code, with a search for lower electronic states (160 atoms): 61 s on one H200.", "r²SCAN+rVV10 single point in our DFT code, with a search for lower electronic states (160 atoms): 215 s on 32 vCPUs (AMD EPYC).", "rev-vdW-DF2 single points on 3 structures in our DFT code, with a search for lower electronic states (160 atoms): 351 s on 16 vCPUs (AMD EPYC).", "RPBE single points on 3 structures in our DFT code, with a search for lower electronic states (160 atoms): 227 s on 16 vCPUs (AMD EPYC).", "HSE06-D3(BJ) single points on 3 structures in our DFT code, with a search for lower electronic states (160 atoms): 68 s on one H200.", "ωB97M-V single points on 3 structures in our DFT code, with a search for lower electronic states (160 atoms): 214 s on one H200.", "r²SCAN+rVV10 single points on 3 structures in our DFT code, with a search for lower electronic states (160 atoms): 1,034 s on 32 vCPUs (AMD EPYC).", "r²SCAN+rVV10 force constants by finite differences in our DFT code, 4 runs (158 to 160 atoms): 745 to 2,204 s each on 16 vCPUs (AMD EPYC, Intel Xeon).", "r²SCAN+rVV10 force constants by finite differences in our DFT code (2 atoms): 21 s on 8 vCPUs (AMD EPYC).", "single points of a molecule or a capped cluster in HSE06-D3(BJ), ωB97M-V, r²SCAN+rVV10, in a triple-zeta basis, in our DFT code, 3 runs (2 to 25 atoms): 5 to 35 s each on 8 vCPUs (AMD EPYC, Intel Xeon).", "CCSD(T) of a molecule or a capped cluster in a triple-zeta basis, with MP2 in a quadruple-zeta one, in our DFT code, 2 runs (25 atoms): 81 to 122 s each on 32 vCPUs (AMD EPYC).", "CCSD(T) of a molecule or a capped cluster in a triple-zeta basis, with MP2 in a quadruple-zeta one, in our DFT code (2 atoms): 5 s on 8 vCPUs (AMD EPYC)."]}